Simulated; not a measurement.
{"formula": "KCeSiS4", "space_group": "P2_1", "property": "refractive index and optical absorption", "method": {"name": "r²SCAN+rVV10 by independent particles, moved to HSE06's gap, without excitons, local fields, phonons or spin–orbit coupling", "program": "dft", "known_error": "We have no test on magnets, and in our tests on 54 other crystals with direct gaps over 1.2 eV, it missed the refractive index measured below the gap by 3% on average."}, "notes": ["Spin–orbit coupling, which is left out, splits a partly filled f shell, and may change the gap and this spectrum markedly.", "The onsets share the error of HSE06's gap. We have no test on such magnets, and in our tests on 44 magnetic insulators of 3d metals HSE06 missed the measured gap by 0.7 eV on average.", "Coordinates of k are in the reciprocal axes of the conventional cell.", "The remaining notes are on the crystal's structure and ground state.", "r²SCAN leaves the 4f electron of trivalent Ce at the Fermi level, which can make an insulator a metal. A partly filled 4f shell has several states in r²SCAN, and a calculation can end in one that is up to 0.1 eV per atom above the lowest.", "r²SCAN+rVV10 can choose the wrong magnetic order, or give one to a crystal that really has none."], "caution": "Some of these results are doubtful; see the notes after them.", "values": {"refractive_index_at_long_wavelengths": 2.0, "electronic_permittivity": 4.0, "refractive_index_at_589_nm": 2.04, "refractive_index_at_589_nm_by_polarisation": {"nearly perpendicular to the ab plane": 2.0, "along b": 2.04, "at 4° from a": 2.08}, "birefringence_at_long_wavelengths": 0.069, "birefringence_at_589_nm": 0.078, "abbe_number": 33, "onset_of_direct_absorption_at_1_per_μm_eV": 3.54, "onset_above_band_gap_eV": 0.04, "onset_of_direct_absorption_at_10_per_μm_eV": 5.49, "direct_absorption_at_589_nm_per_μm": 0, "efficiency_of_an_ideal_solar_cell_0.5_μm_thick_by_direct_absorption_percent": 0.6}, "structure": {"cell": {"a": 6.536, "b": 6.608, "c": 8.562, "beta": 107.62}, "sites": [["K", "2a", 0.2253, 0, 0.4328], ["Ce", "2a", 0.2663, 0.0172, 0.9456], ["Si", "2a", 0.2876, 0.4887, 0.1874], ["S", "2a", 0.0935, 0.4893, 0.3429], ["S", "2a", 0.1003, 0.4556, 0.9366], ["S", "2a", 0.4829, 0.7516, 0.2205], ["S", "2a", 0.4852, 0.7495, 0.7659]], "relaxed_in": "r²SCAN+rVV10", "starting_structure": "a calculated one from the Materials Project"}, "ground_state": {"method": "r²SCAN+rVV10", "program": "dft", "energy_above_hull_meV_per_atom": 0, "magnetic_order": "ferromagnetic", "kind_of_order_is_decided_in_this_method": false}, "notes_on_the_results": {"notes": ["Every transition is moved up by 2.57 eV, which makes the least direct gap 3.53 eV, as in HSE06. The band gap in HSE06 is 3.50 eV, and without phonons nothing is absorbed between the two.", "The transition across r²SCAN+rVV10's least direct gap, at a point near k = (0.11, 0, −0.06), is forbidden or nearly so: its Kane energy 2|p|²/m is under 0.01 eV. No transition at that point up to 3.0 eV higher has a mean Kane energy of 1 eV.", "Some polarisation reaches 1 per μm at 3.53 eV, but from 3.75 to 4.11 eV none does, and only at 5.18 eV do they all. The first polarisation lies along b and the last along c, 90° apart. In between, the strongest absorption falls back to 0.00 per μm, at 3.95 eV.", "Up to 11 eV, the mean ε₂, smoothed, has a peak of 8.0 at 9.7 eV.", "The shift exceeds the gap that it corrects, so the strength of the absorption near the edge is uncertain. Where that absorption is strong, the index is uncertain too, even at long wavelengths. In a magnet one shift for all transitions is crude, and those within an ion's own shell, which colour many such crystals, are missing. r²SCAN+rVV10 misplaces the f levels of Ce, so the transitions from or to them are unreliable.", "A weaker band lies below the main absorption, and the onset at 1 per μm may be either's.", "The remaining notes are on the crystal's structure and ground state.", "The magnetic order is undecided, since the lowest states are too close to rank with confidence.", "The gap depends on the order: in r²SCAN+rVV10 and on the same k-points, another state, with opposed spins and no net moment, has a gap that is 0.06 eV wider.", "Beside the open 4f shell of trivalent Ce, the gap in r²SCAN+rVV10 usually opens at the 4f levels, and one of this size was typically a third of HSE06's in our tests."]}, "run_times": {"this_property": ["HSE06 single point with band energies (14 atoms, 24 k-points, bands at 7 k-points, spin-polarised): 22 min on 16 vCPUs (AMD EPYC).", "r²SCAN+rVV10 single point with independent-particle optics, 2 runs (14 atoms, 126 k-points, spin-polarised): 5.3 min (1 k-point for the optics, 46 empty bands) and 24 min (89 empty bands) on 16 vCPUs (AMD EPYC).", "Together these used 14 vCPU-hours."]}}